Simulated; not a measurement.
{"formula": "Tl4AgZn3F12", "space_group": "Im-3m", "property": "relaxed structure and formation energy", "method": {"name": "r²SCAN", "program": "our DFT code", "known_error": "On oxides and halides in our tests, it missed measured formation enthalpies by 0.07 eV per atom and volumes by 1% on average. Its competing phases and elements may have used any of our builds. Put on one zero, their energies agreed within 0.13 meV per atom in nine of ten, but about one magnetic run in fifty ended in another state."}, "notes": ["A learned potential took the relaxation's first steps, and DFT finished it. No distortion of lower symmetry was looked for, except any that an order of spins or orbitals brings, so the crystal may be unstable against one.", "The values with spin–orbit coupling rest on a further run, with no atom moved and the spins started along c. All the others leave it out. In our tests on six compounds, our DFT code and VASP differed by 0.01 eV per atom on average in the coupling's effect on the formation energy.", "The hull is built from a list of measured and predicted phases of these elements, in the same method. Most of those were relaxed by a learned potential and then loosely by DFT, which in a few left the potential's cell as it was.", "In our tests the cohesive energies of 22 transition metals missed by 0.4 eV per atom on average, and a compound carries its elements' errors in proportion.", "Without spin–orbit coupling, which lowers free atoms of Tl, Pb, Bi and Po, the cohesive energy is too high.", "A label such as F1 counts that element's sites, in the structure's order.", "The formation energy is relative to hcp Tl, fcc Ag, hcp Zn and F₂ molecules.", "Our list of phases has no other structure of this formula, so none was compared.", "r²SCAN can choose the wrong magnetic order, or give one to a crystal that really has none."], "caution": "Some of these results are doubtful; see the notes after them.", "values": {"formation_energy_eV_per_atom": -2.15, "energy_above_hull_meV_per_atom": 32, "cohesive_energy_eV_per_atom": 3.46, "band_gap_eV": 0.31, "density_g_per_cm3": 7.62, "volume_Å3_per_atom": 14.7, "magnetic_order": "antiferromagnetic", "kind_of_order_is_decided_in_this_method": true, "net_moment_μB_per_formula_unit": 0.0, "formation_energy_with_spin_orbit_eV_per_atom": -2.11, "band_gap_with_spin_orbit_eV": 0.31, "dimensions_of_bonding": 3, "is_polar": false, "nearest_neighbours_Å": {"Zn–F": 1.97, "Ag–F": 2.21, "Tl–F": 2.96}, "neighbours": {"Tl": "12 F at 2.96 Å [TlF₁₂ cuboctahedron]", "Ag": "6 F at 2.21 Å [AgF₆ octahedron]", "Zn": "6 F (2 at 1.97 and 4 at 2.09 Å) [ZnF₆ octahedron]", "F1": "2 Zn at 2.09 Å (180° apart) and 4 Tl at 2.96 Å", "F2": "1 Zn at 1.97 Å, 1 Ag at 2.21 Å (Zn–F–Ag 180°) and 4 Tl at 2.96 Å"}, "shortest_distances_of_other_pairs_Å": {"Tl–Ag": 3.63, "Tl–Zn": 3.63}, "lowest_mixture_of_other_formulas": [{"formula": "TlZnF3", "space_group": "Pm-3m", "share_of_atoms": 0.75, "formation_energy_eV_per_atom": -2.348, "structure_is_from": "the Materials Project"}, {"formula": "TlAg2F5", "space_group": "Pnma", "share_of_atoms": 0.123, "formation_energy_eV_per_atom": -1.617, "structure_is_from": "Alexandria"}, {"formula": "Tl3AgF6", "space_group": "P2_1/c", "share_of_atoms": 0.115, "formation_energy_eV_per_atom": -1.841, "structure_is_from": "Alexandria"}, {"formula": "Ag2F", "space_group": "P-3m1", "share_of_atoms": 0.011, "formation_energy_eV_per_atom": -0.847, "structure_is_from": "the Materials Project"}], "energy_above_that_mixture_meV_per_atom": 32}, "structure": {"cell": {"a": 8.377}, "sites": [["Tl", "8c", 0.25, 0.25, 0.25], ["Ag", "2a", 0, 0, 0], ["Zn", "6b", 0, 0.5, 0.5], ["F", "12d", 0.25, 0, 0.5], ["F", "12e", 0.2644, 0, 0]], "relaxed_in": "r²SCAN", "before_relaxation": {"source": "a calculated one from the Alexandria database", "space_group": "Im-3m", "cell": {"a": 8.529}, "sites": [["Tl", "8c", 0.25, 0.25, 0.25], ["Ag", "2a", 0, 0, 0], ["Zn", "6b", 0, 0.5, 0.5], ["F", "12d", 0.25, 0, 0.5], ["F", "12e", 0.2658, 0, 0]]}}, "notes_on_the_results": {"notes": ["Through its 12 F, Tl shares faces with 6 Tl, 2 Ag and 6 Zn, and corners with 12 Tl. Through its 6 F, Ag shares faces with 8 Tl, and corners with 6 Zn. Through its 6 F, Zn shares faces with 8 Tl, and corners with 2 Ag and 4 Zn (Zn–F–Zn 180°).", "A distortion to a lower symmetry strains the crystal by up to 1.8% and shifts atoms by up to 0.09 Å, which is averaged out in the structure that is given. Before that averaging, Ag has 6 F (2 at 2.09 and 4 at 2.28 Å).", "Whether the band gap is direct is left open, since the calculated cell, of 40 atoms, is nearly 8 copies of a smaller one, whose bands it folds together.", "Spin–orbit coupling changes the gap by at most a third, and on average narrows the direct gaps by under a third of the least one, so the bands are taken not to be inverted by it. Its band edges weren't searched for again with spin–orbit coupling, so its gap with that may be too wide.", "Without a U, the gap in r²SCAN of a compound with moments on an open d shell can be several times too narrow."]}, "run_times": {"relaxation_and_ground_state": ["The learned potential PET-MAD, first guess at the structure, which DFT may not use (20 atoms): 10 s on 4 vCPUs (AMD EPYC).", "Our DFT code, r²SCAN single point, 11 runs (20 atoms): from 10 s (5×5×5 k-mesh, light settings) to 28 s (4×4×4 k-mesh, spin-polarised, light settings) on 4 vCPUs (Intel Xeon), summing to 3.8 min.", "Our DFT code, r²SCAN single point, 8 runs (spin-polarised): from 8 s (20 atoms, 5×5×5 k-mesh, light settings) to 54 s (80 atoms, 32 k-points, light settings) on 16 vCPUs (Intel Xeon), summing to 3.4 min.", "Our DFT code, r²SCAN relaxation, 6 runs (spin-polarised): from 9 s (20 atoms, 8×8×8 k-mesh, 2 steps) to 49 s (40 atoms, 256 k-points, 2 steps) on 16 vCPUs (Intel Xeon), summing to 2.4 min.", "Our DFT code, r²SCAN single point with band energies, 3 runs (40 atoms, spin-polarised): from 28 s (30 k-points, bands at 10 k-points) to 1.9 min (75 k-points, bands at 88 k-points) on 16 vCPUs (Intel Xeon), summing to 3.7 min.", "Our DFT code, r²SCAN+SOC single point with band energies (40 atoms, 30 k-points, bands at 10 k-points): 3.0 min on 16 vCPUs (Intel Xeon).", "Together these used 3.6 vCPU-hours."]}}